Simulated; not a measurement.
{"fragment": "Al(CH3CH(CH2)CH3)3", "formula": "AlC12H27", "covered_by": "O*, 22 in the cell, or 13.6 a nm²", "abbreviations": {"CH3CH(CH2)CH3": "isobutyl, C4H9"}, "face": "RuAl(100)", "about": "Part of a network of reactions for the thermal atomic layer deposition of RuAl on itself. The slab was cut from the crystal at rev-vdW-DF2's lattice (a = 2.993 Å), and is 8.8 Å thick, with its lowest 57% of atoms held and Al outermost. In rev-vdW-DF2 it had the lowest surface energy of 8 endings of 5 low-index faces that aren't polar, each in its smallest cell, at chemical potentials midway between those of the film's equilibria with its two neighbouring solids. In rev-vdW-DF2's tests of this slab with Cl, CO and an adatom, a finer k-mesh than the energies' moved an energy of adsorption by up to 0.02 eV (0.9%), a wider cell (where the site was the same) by 0.02 eV (0.9%), and more held layers by 0.02 eV (1.2%), where the percentages are of those energies' mean size.", "method": "Plane-wave PAW DFT in our DFT code. rev-vdW-DF2 made the structures and vibrations, from starts that learned potentials proposed, and r²SCAN+rVV10, optB88-vdW and RPBE are single points on those structures. optB88-vdW is close kin to rev-vdW-DF2, so their agreement shows little. RPBE has no dispersion, so it binds large fragments too weakly, to the slab and to each other. A star marks what is adsorbed. Energies are electronic, with no zero-point energy unless they say so. PET-MAD ran with D3 dispersion. The slab is Al72Ru54, with its lowest 72 atoms held, in a cell of 1.61 nm² by 30 Å, with a dipole correction. Its k-mesh is 2×2 shifted for structures and 3×3 for energies, which are extrapolated from a Gaussian smearing of 0.2 eV. Each energy had a search for lower electronic states. rev-vdW-DF2's also tested for a magnet, and the other methods have spin only where it found one. In a bond or a structure the slab's atoms are marked (s) and the layer's (l), and z is from the slab's highest atom under the layer alone. Atoms count as bonded within 1.22 times the sum of their covalent radii plus 0.1 Å, and hollows of different stacking aren't told apart. Wavenumbers are with the slab held still, so by the reduced mass the stretch of a bond to one of its atoms is too low, by up to about half where that atom is much the lighter. The layer is held still too, so the stretch of a heavy atom's bond to one of its light atoms can be several times too low. The layer's copies are spectators, and whatever the equation names is added to them. Every structure has that same count, which stay whole on the slab but are arranged anew, and its energy is taken against the layer alone, as its own search arranged it, which needn't be the lowest way. What is added can squeeze the spectators into the rest of a small cell, which can cost more than on a wide face at this coverage. Only a metal atom that is added, bare or in a complex, may bond to spectators, and not if one of its ligands is their like. Any other bond to one counts as another species, and so as another step. Whether such a layer would form, or last at a process's temperature, isn't tested here.", "the_layer_alone_in_rev-vdW-DF2": {"copies_by_their_bonds": {"O to 3 Al": 8, "O to 3 Al and 1 Ru": 5, "O to 2 Al and 1 Ru": 4, "O to 2 Al": 3, "O to 2 Al and 2 Ru": 1, "O to 3 Al and 2 Ru": 1}, "it_rebuilds_the_face": "It moves atoms of the slab by up to about 1.7 Å."}, "known_errors": ["Against 9 binding energies of H, O and small molecules on Ru, Rh and Ir, derived from measurements, the mean absolute error was 0.33 eV (29% of the mean size) in rev-vdW-DF2, 0.49 (43%) in r²SCAN+rVV10, 0.33 (29%) in optB88-vdW and 0.29 (25%) in RPBE. In rev-vdW-DF2, all of them were too strong. RPBE's error is mostly that of NH₃ and two alkanes, which it binds too weakly or not at all. In rev-vdW-DF2, 7 differences between them of over 0.2 eV (0.61 on average) were 25% off, and 100% had the right sign. So rev-vdW-DF2 missed our pass mark (0.2 eV and 25%, with differences under 50% off and 85% right in sign). Trends between faces are barely tested. No measured case had a halogen, a precursor or a large ligand, or was on Mo or a compound.", "In all 26 whole reactions that were checked against tabulated enthalpies (of metal halides, carbonyls and RuO₄), all four methods put the way from the gaseous precursor to the film too far uphill, by a mean 1.6 to 1.9 eV a molecule (47% to 57% of the mean size). Their spread doesn't show this error, and how it's shared among the steps is unknown.", "That check is of clean faces. Among spectators only two values were checked, water's binding among O on Ru and CO's barrier to burning among O on Rh (with 0.44 of a layer, against the measured 0.5), and the mean absolute error was 0.18 eV (20% of the mean size) in rev-vdW-DF2, 0.33 (37%) in r²SCAN+rVV10, 0.18 (21%) in optB88-vdW and 0.27 (30%) in RPBE. These are too few for a pass.", "A lower arrangement may exist. A fragment that is no step's reactant has seldom had such a start.", "Of 161 random states and tops on covered faces, a search twice as long from another seed found one lower by over 0.1 eV for 29 (18%), by 1.12 eV at most, and only a higher one for 25. It found one for 1 of the 2 that had none.", "In 14 random cases with no spin in the narrower cells, VASP's r²SCAN+rVV10 gave the saddles' heights over their two ends within 0.008 eV of this program's on average (1.0% of their mean size), and 0.04 eV at worst."], "search": "The learned potential PET-MAD relaxed 112 starts, and then 64 changes to the lowest. The starts brought the free molecule down onto the layer or into a hole in it, or took its poses from the clean face, so a lower form may lie behind a barrier. One more had DFT's state on the clean face, held while the spectators settled. Some were set aside, as two spectators came within bonding distance (17 starts); one of the slab's atoms left its site (4 starts); it broke up (1 start). Another learned potential relaxed the lowest again. DFT relaxed 8 of the proposed structures.", "reaction": "Al(CH3CH(CH2)CH3)3(g) → Al(CH3CH(CH2)CH3)3*", "its_energy_eV": {"covered": {"rev-vdW-DF2": -1.56, "r²SCAN+rVV10": -1.77, "optB88-vdW": -1.86, "RPBE": 0.28, "range": "2.14 eV, 156% of their mean size (0.30 eV without RPBE)", "signs": "differ, but only by RPBE's"}, "clean": {"rev-vdW-DF2": -1.69, "r²SCAN+rVV10": -1.83, "optB88-vdW": -1.78, "RPBE": 0.21}}, "rise_from_the_clean_face_eV": {"rev-vdW-DF2": 0.13, "r²SCAN+rVV10": 0.06, "optB88-vdW": -0.09, "RPBE": 0.07, "range": "0.22 eV, of values near zero (0.22 eV without RPBE)", "signs": "differ"}, "in_rev-vdW-DF2": {"bonded": "no bond to the slab; Al to a spectator's O", "bonded_on_the_clean_face": "Al to 4 Al and 1 Ru; C to 1 Al (×2); H to 1 Al", "bonds_to_the_slab_Å": "none, and the nearest contact is 2.74 Å", "own_bonds_Å": {"Al1–C2": 2.04, "C2–C5": 1.55, "C5–C7": 1.53, "C5–C11": 1.53, "Al1–C15": 2.02, "C15–C18": 1.54, "C18–C20": 1.53, "C18–C24": 1.53, "Al1–C28": 2.07, "C28–C31": 1.53, "C31–C33": 1.53, "C31–C37": 1.53}, "bader_charge_e": 0.3, "bader_charges_e": {"Al1": 2.3, "C2": -0.62, "C5": 0.09, "C7": 0.03, "C11": 0.02, "C15": -0.61, "C18": 0.1, "C20": 0.02, "C24": 0.02, "C28": -0.56, "C31": 0.09, "C33": 0.03, "C37": 0.03}, "work_function_eV": {"the_layer_alone": 5.04, "with_it": 5.16}, "wavenumbers_cm-1": "38 42 44 56 68 75 82 87 96 99 102 127 133 135 136 163 190 216 237 260 263 265 282 300 333 339 345 363 375 378 408 446 474 497 525 547 588 606 638 788 790 798 891 891 906 924 931 939 941 942 947 981 990 995 1004 1014 1017 1086 1115 1136 1157 1164 1170 1185 1197 1198 1267 1276 1288 1304 1314 1321 1339 1343 1344 1355 1359 1361 1381 1389 1399 1423 1429 1430 1432 1435 1440 1441 1448 1449 1452 1455 1458 2816 2834 2856 2859 2895 2900 2907 2914 2919 2930 2932 2935 2937 2942 2969 2975 2981 2983 2985 2991 2992 2996 3000 3003 3004 3007 3014", "to_the_nearest_spectators_Å": ["Al1–O(l) 1.91", "H3–O(l) 2.43", "H29–O(l) 2.43"], "structure_Å": "Al1 0.00 0.00 2.67; C2 -0.98 -1.78 2.45; H3 -0.75 -2.12 1.42; H4 -2.06 -1.53 2.46; C5 -0.73 -3.00 3.38; H6 -1.54 -3.74 3.20; C7 0.59 -3.69 3.04; H8 0.78 -4.54 3.72; H9 0.58 -4.09 2.02; H10 1.44 -3.00 3.12; C11 -0.78 -2.64 4.86; H12 -0.68 -3.55 5.49; H13 -1.73 -2.16 5.14; H14 0.04 -1.96 5.13; C15 1.71 -0.02 3.74; H16 2.12 -1.05 3.65; H17 1.31 0.04 4.77; C18 2.87 0.97 3.61; H19 3.49 0.92 4.54; C20 2.41 2.43 3.47; H21 1.84 2.57 2.54; H22 3.27 3.12 3.45; H23 1.76 2.72 4.31; C24 3.80 0.60 2.46; H25 4.20 -0.42 2.59; H26 3.23 0.63 1.51; H27 4.65 1.29 2.37; C28 -1.19 1.54 3.36; H29 -1.87 1.71 2.51; H30 -0.49 2.39 3.39; C31 -2.01 1.50 4.65; H32 -2.43 2.52 4.80; C33 -1.18 1.19 5.90; H34 -0.32 1.87 5.98; H35 -0.79 0.16 5.87; H36 -1.78 1.29 6.81; C37 -3.22 0.56 4.53; H38 -3.85 0.60 5.43; H39 -3.84 0.82 3.66; H40 -2.89 -0.49 4.40; O(l) 0.12 0.49 0.83; O(l) -1.93 -1.67 -0.66; O(l) -2.66 0.91 0.36"}, "notes": ["Al(CH3CH(CH2)CH3)3* is bound differently on the clean face (Al to 4 Al and 1 Ru; C to 1 Al (×2); H to 1 Al), so the two faces' values are of unlike states."], "doubts": ["Some of these results are doubtful; see the notes after them."], "notes_on_the_results": {"doubts": ["Al(CH3CH(CH2)CH3)3*, with the layer, moves an atom of the slab by about 1.85 Å, so it doesn't simply lie on the face as that was cut.", "In rev-vdW-DF2 5 of 8 starts of Al(CH3CH(CH2)CH3)3* didn't stay as they were. The lowest of those became Al(CH3CH(CH2)CH3)2* + CH3CH(CH2)CH3*, 1.37 eV below the given state, which may be short-lived."]}, "run_times": ["a search for a fragment's layers with the learned potential PET-MAD (162 atoms): 6,074 s on 16 vCPUs (Intel Xeon).", "anneals by molecular dynamics, and relaxations with a learned potential, and not DFT (148 atoms): 126 s on one shared H100.", "relaxations with a learned potential, and not DFT, 2 runs (148 to 188 atoms): 2 to 4 s each on one shared H100.", "rev-vdW-DF2 relaxation of a slab in our DFT code, 13 runs (148 to 188 atoms): 80 to 2,166 s each on 16 vCPUs (AMD EPYC, Intel Xeon).", "rev-vdW-DF2 single point on a slab in our DFT code, with a search for lower electronic states, 6 runs (148 to 188 atoms): 61 to 1,470 s each on 16 vCPUs (AMD EPYC, Intel Xeon).", "a search for a fragment's poses with the learned potential PET-MAD (166 atoms): 1,411 s on 16 vCPUs (AMD EPYC).", "a search for a fragment's poses among spectators with the learned potential PET-MAD (188 atoms): 2,638 s on 16 vCPUs (AMD EPYC).", "a search for spectators' places around a held fragment with the learned potential PET-MAD (188 atoms): 534 s on 16 vCPUs (AMD EPYC).", "r²SCAN+rVV10 single point on a slab in our DFT code, with a search for lower electronic states, 3 runs (148 to 188 atoms): 457 to 1,255 s each on 16 vCPUs (AMD EPYC, Intel Xeon).", "optB88-vdW single point on a slab in our DFT code, with a search for lower electronic states, 3 runs (148 to 188 atoms): 94 to 213 s each on 16 vCPUs (AMD EPYC, Intel Xeon).", "RPBE single point on a slab in our DFT code, with a search for lower electronic states, 3 runs (148 to 188 atoms): 87 to 380 s each on 16 vCPUs (Intel Xeon).", "rev-vdW-DF2 force constants of an adsorbate by finite differences in our DFT code, 7 runs (188 atoms): 1,300 to 3,204 s each on 16 vCPUs (AMD EPYC, Intel Xeon)."]}